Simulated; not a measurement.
{"formula": "Ce7Ni3", "space_group": "P6_3mc", "property": "a calculation that gave no result", "of": "relaxed structure and ground state", "method": {"name": "B3LYP", "program": "dft", "in_general": "The crystal is relaxed with density functional theory in a plane-wave PAW code, using B3LYP, a hybrid functional that was fitted to molecules, with a fifth of exact exchange, with spin. DFT starts from a learned potential's guess (PET-MAD or PET-OMat) where that lies near the starting structure, and from the starting structure too where the guess goes far. A few collinear magnetic orders are tried wherever a moment survives, and the relaxation keeps the starting symmetry unless such an order lowers it. All this is at 0 K, for perfectly ordered crystals, without zero-point energy, spin–orbit coupling, a Hubbard U or long-range dispersion forces. Here r²SCAN relaxes each crystal first and searches its magnetic orders. B3LYP then relaxes it again on a coarser k-mesh, and its energy is corrected to the usual mesh by the change that r²SCAN shows between the two. In HSE06, where we tested it, that leaves an error of about 2 meV per atom in an insulator, and up to 20 in a metal. Where both functionals give a crystal no moments and a gap of over 0.15 eV, and r²SCAN shows that the coarser mesh displaces its structure, that is corrected in the same way."}, "notes": ["Its times may leave out other runs that it had begun."], "structure": {"relaxed_in": null, "starting_structure": "a measured one from the Crystallography Open Database", "before_relaxation": {"space_group": "P6_3mc", "cell": {"a": 9.92, "c": 6.33}, "sites": [["Ce", "2b", "1/3", "2/3", 0], ["Ce", "6c", 0.125, 0.875, 0.2112], ["Ce", "6c", 0.4609, 0.5391, 0.5123], ["Ni", "6c", 0.1882, 0.8118, 0.7608]]}}, "notes_on_the_results": {"notes": ["The electrons did not reach self-consistency."]}, "run_times": {"this_calculation": ["r²SCAN single point, with its SCF unconverged, 2 runs (20 atoms, 36 k-points, spin-polarised): 12 to 13 min each on 4 vCPUs (AMD EPYC).", "r²SCAN single point, with its SCF unconverged, 23 runs (20 atoms, 96 k-points, spin-polarised, light settings): 6.4 to 36 min each on 16 vCPUs, summing to 5.2 h.", "r²SCAN single point, 54 runs (spin-polarised): from 2.5 min to 63 min (both of those: 20 atoms, 96 k-points, light settings) on 16 vCPUs, summing to 17 h.", "r²SCAN single point (20 atoms, 96 k-points, light settings): 2.2 min on 4 vCPUs (AMD EPYC).", "r²SCAN single point, 24 runs (20 atoms, 96 k-points, spin-polarised, light settings): 11 to 82 min each on 32 vCPUs, summing to 11 h.", "r²SCAN relaxation, 4 runs (20 atoms, spin-polarised): from 23 min (45 k-points, 5 steps) to 67 min (96 k-points, 5 steps) on 16 vCPUs, summing to 2.3 h.", "r²SCAN relaxation, 3 runs (20 atoms, spin-polarised): from 44 min (96 k-points, 5 steps) to 2.0 h (175 k-points, 11 steps) on 32 vCPUs (AMD EPYC), summing to 4.4 h.", "r²SCAN relaxation, with its SCF unconverged, 5 runs (20 atoms, spin-polarised): from 5.7 min (45 k-points) to 14 min (96 k-points) on 16 vCPUs, summing to 49 min.", "B3LYP single point, with its SCF unconverged, 4 runs (20 atoms, 36 k-points, spin-polarised): 9.4 min to 7.0 h each on 32 vCPUs, summing to 13 h.", "PBEsol+U single point, with its SCF unconverged, 11 runs (20 atoms, 12 k-points, spin-polarised): 8.0 to 19 min each on 4 vCPUs (AMD EPYC), summing to 2.4 h.", "PBEsol+U single point, with its SCF unconverged, 3 runs (20 atoms, 12 k-points, spin-polarised): 31 to 54 min each on 16 vCPUs, summing to 1.9 h.", "PBEsol+U single point, 2 runs (20 atoms, 12 k-points, spin-polarised): 11 to 37 min each on 16 vCPUs (Intel Xeon).", "PBEsol+U single point, 3 runs (20 atoms, 12 k-points, spin-polarised): 57 s to 16 min each on 4 vCPUs (AMD EPYC), summing to 18 min.", "PBEsol+U search for the lowest filling of the orbitals (20 atoms, 12 k-points, spin-polarised, light settings): 8.1 min on 16 vCPUs (AMD EPYC).", "PBEsol+U search for the lowest filling of the orbitals (20 atoms, 12 k-points, spin-polarised, light settings): 40 min on 4 vCPUs (AMD EPYC).", "B3LYP single point, 2 runs (20 atoms, 36 k-points, spin-polarised): 63 to 99 min each on 32 vCPUs (AMD EPYC).", "Together these used 1458 vCPU-hours."]}}